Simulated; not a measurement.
{"formula": "SiAs4Se8", "space_group": "F-43m", "property": "lattice thermal conductivity", "of": {"temperature_K": 600}, "method": {"name": "the phonons' Boltzmann equation with three-phonon, four-phonon and isotope scattering, and wave-like tunnelling between branches, on forces from r²SCAN+rVV10", "program": "The DFT code, phono3py 4.13 and FourPhonon 1.3, with our own scripts for the force constants", "known_error": "In our tests near 300 K, some in PBEsol, crystals that were too anharmonic for this method or had imaginary modes came out at 0.3 to 4 times the measured value."}, "notes": ["The crystal is taken as perfectly ordered, and any mixing of its elements on one kind of site, as in a solid solution, would usually lower the conductivity, and greatly if their masses differ widely.", "An element's sites are numbered in the order in which the structure lists them.", "Wavevectors q are in the reciprocal axes of the conventional cell."], "caution": "Some of these results are doubtful; see the notes after them.", "values": {"conductivity_W_per_m_K": null}, "structure": {"cell": {"a": 10.911}, "sites": [["Si", "4a", 0, 0, 0], ["As", "16e", 0.3853, 0.3853, 0.3853], ["Se", "16e", 0.1207, 0.1207, 0.1207], ["Se", "16e", 0.6193, 0.6193, 0.6193]], "relaxed_in": "r²SCAN+rVV10", "starting_structure": "a calculated one from the Open Quantum Materials Database"}, "ground_state": {"method": "r²SCAN+rVV10", "program": "dft", "energy_above_hull_meV_per_atom": 49, "magnetic_order": "none"}, "notes_on_the_results": {"notes": ["The conductivity isn't settled, since at 600 K the calculated widths of its phonons are on average 15.3% of their frequencies, counting none as over 100%, and we trust this perturbation theory only up to 8%. The fitted force constants give no imaginary phonon.", "The solution itself came to 0.57 W/(m K), as a mean over directions. That and the figures below may be far off, and count as no values. In our tests, crystals that were too anharmonic mostly came out at 0.4 to 0.9 times their measured conductivities, but CuI at 4 times. The force constants were fitted to the forces in 60 randomly displaced supercells, with Born charges found by perturbation theory with r²SCAN.", "The heat capacity is 1.64 MJ/(m³ K). In displacements as large as classical thermal motion's, the cubic forces are 25% of the harmonic ones. The strongest bonds set that figure, which says little of a loosely held atom. Over all the modes, most of which carry little heat, the phonons' widths are on average 15.3% of their frequencies. Four-phonon collisions make 20% of the scattering of those that carry the heat.", "Half of the heat is carried by phonons below 25 cm⁻¹, and nine tenths below 83, in a spectrum that reaches 389 and whose widest gap runs from 250 to 377. Half is carried by free paths of over 6.7 nm, in modes that hold 0.83% of the heat capacity. Half is carried by phonons that are faster than 1.5 km/s, and half by those that live longer than 3.8 ps. These medians follow whichever modes still carry the heat, so more scattering can raise them.", "By frequency, in steps of 20 cm⁻¹ from zero, the shares of the heat are 23, 52, 11, 4, 4 and 3%, with 4% above 120. By branch, counted from the lowest at each wavevector, the first 6 carry 26, 26, 27, 2, 1 and 7%, and the other 33 together 12%.", "These are the 8 modes with the largest shares of the heat on this mesh of 729 wavevectors, each with its number of equivalent wavevectors, its frequency, speed and lifetime, and their joint share: branch 3 at q = (1/9, 1/9, 1/9), ×8, 20 cm⁻¹, 3.3 km/s, 15 ps, 13.8%; branch 2 at q = (1/3, 1/9, 1/9), ×24, 17 cm⁻¹, 1.7 km/s, 6.8 ps, 3.4%; branch 2 at q = (2/9, 0, 0), ×6, 10 cm⁻¹, 1.5 km/s, 26 ps, 3.4%; branch 1 at q = (2/9, 0, 0), ×6, 10 cm⁻¹, 1.5 km/s, 26 ps, 3.4%; branch 1 at q = (1/3, 1/9, 1/9), ×24, 16 cm⁻¹, 1.5 km/s, 8.5 ps, 3.4%; branch 1 at q = (4/9, 2/9, 0), ×24, 22 cm⁻¹, 1.5 km/s, 8.6 ps, 3.2%; branch 3 at q = (2/9, 0, 0), ×6, 22 cm⁻¹, 3.1 km/s, 5.4 ps, 3.2%; branch 3 at q = (1/3, 1/9, 1/9), ×24, 36 cm⁻¹, 2.8 km/s, 1.9 ps, 2.6%. The modes nearest Γ also stand for the longer waves that the mesh misses, so their shares, and those of the lowest frequencies, depend on the mesh. The four-phonon rates are sampled at random, so the lifetime and share of a mode that is scattered mostly that way can be far off.", "It would be 14% higher without four-phonon scattering, the same with one isotope of each element, and the same by relaxation times, which treat every collision as resisting the flow. Tunnelling between modes gives 47% of it, or 0.27 W/(m K), which is left out of the shares of the heat above. Our own correction for the longest sound waves, which phono3py's mesh samples poorly, gives 7% of the conductivity. In grains of 100 nm, whose walls scatter every phonon, it is 0.53 W/(m K), or 93% as much. Of the heat in those grains, tunnelling aside, half is carried below 28 cm⁻¹ and nine tenths below 87, and the lowest three branches carry 75%. Tunnelling isn't calculated again for the mean values without four-phonon scattering, with one isotope of each element and in grains, but is held at 0.27 W/(m K).", "By the fitted force constants, the lowest optical mode at Γ is 50 cm⁻¹, with 74% of its kinetic energy on As and 26% on Se (24% on Se2); and the lowest mode of the waves that double the cell, at X, is 35 cm⁻¹, moving the atoms mostly across the wavevector, with 83% of its kinetic energy on As and 17% on Se (12% on Se2). Under 40 cm⁻¹ the fit can be off by tens of cm⁻¹, and can hide a weak instability.", "At 600 K its phonons are strongly damped. Heat then also shifts their frequencies, which is left out, and can change the value by a third or more.", "A separate calculation of its harmonic spectrum, by frozen waves, found no imaginary mode at its own wavevectors.", "The remaining notes are on the crystal's structure and ground state.", "At its size, the gap in r²SCAN+rVV10 is typically 20 to 40% too narrow, by our tests, and can be under half the real one."]}, "run_times": {"this_property": ["Drawing of randomly displaced supercells: 1 s on 4 vCPUs (AMD EPYC).", "r²SCAN+rVV10 single point, 64 runs: from 14 s (39 atoms, 12 k-points) to 2.4 min (65 atoms, 9 k-points) on 16 vCPUs, summing to 35 min.", "r²SCAN DFPT permittivity and Born charges with their ground state (13 atoms, 4×4×4 k-mesh, 6×6×6 k-mesh for the density and further k-points of its own for the field's response): 38 s on 16 vCPUs (AMD EPYC).", "phono3py and FourPhonon, phonon Boltzmann transport with three-phonon scattering and randomly sampled four-phonon processes, after a fit of force constants to given forces (13 atoms, 729 three-phonon q-points): 83 s on 16 vCPUs (AMD EPYC).", "Together these used 9.8 vCPU-hours."]}}